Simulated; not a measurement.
{"formula": "KPb2Cl5", "space_group": "P2_1/c", "property": "a calculation that gave no result", "of": "the optical frequencies, with the atoms that move in each", "method": {"name": "lattice dynamics at Γ, starting from the crystal as relaxed in r²SCAN0", "program": "our DFT code", "in_general": "The harmonic frequencies at the zone centre of the primitive cell are calculated in the ground state's own method and magnetic order, for a metal or an insulator. They leave out the longitudinal shift, anharmonicity and the rest of the zone, so they can't show that a crystal is stable. Against 15 or more crystals' measurements, r²SCAN's and HSE06's highest frequency was typically 2 or 3% off, more if soft. Our DFT code gives the force constants, or VASP the forces on displaced atoms, from which our own scripts take them. The scripts impose the crystal's symmetry and the acoustic sum rule, and find the modes."}, "notes": ["Its times may leave out other runs that it had begun."], "structure": {"cell": {"a": 8.843, "b": 7.994, "c": 12.541, "beta": 90.06}, "sites": [["K", "4e", 0.0093, 0.0471, 0.3292], ["Pb", "4e", 0.244, 0.5652, 0.4947], ["Pb", "4e", 0.5096, -0.0021, 0.3257], ["Cl", "4e", 0.0406, 0.176, 0.0832], ["Cl", "4e", 0.2646, 0.6892, 0.72], ["Cl", "4e", 0.2672, 0.1519, 0.8118], ["Cl", "4e", 0.2777, 0.5407, 0.9984], ["Cl", "4e", 0.4579, 0.1646, 0.0997]], "relaxed_in": "r²SCAN0", "starting_structure": "a measured one from the Crystallography Open Database"}, "notes_on_the_results": {"notes": ["It was stopped before it finished."]}, "run_times": {"this_calculation": ["Our DFT code, r²SCAN0 DFPT Γ-point phonons with their ground state, unfinished (32 atoms, 8 k-points): 7.1 h on 16 vCPUs (AMD EPYC)."]}}